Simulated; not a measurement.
{"formula": "SiP2O7", "space_group": "Pa-3", "property": "the electronic and static permittivities, Born charges and optical vibrations at Γ", "method": {"name": "the dielectric response, starting from the crystal as relaxed in revPBE+D3", "program": "our DFT code", "run_in": "revPBE+D3", "as_run": ["Our DFT code calculated the response to a field and the vibrations at Γ by perturbation theory in revPBE+D3, for the relaxed crystal."], "by_quantity": ["birefringence: revPBE+D3, of the electrons alone, at long wavelengths; in size", "refractive index: revPBE+D3, of the electrons alone, at long wavelengths"], "in_general": "Perturbation theory gives the electronic permittivity and, except in most magnets, the Born charges. Where it can't take the ground state's functional, another stands in. Harmonic vibrations give the ions' part. Against measurements, r²SCAN's electronic permittivity was typically 5% off (HSE06's 2%), at worst 31% high or 66% low, and the top frequency 3%. Across 120 crystals, r²SCAN's static permittivity was typically 4% off below 20, and 21% above. Our DFT code gives the electrons' response and force constants. A repeat uses VASP. Our own scripts take slopes where runs give only forces or Berry phases, impose symmetry and sum rules, find the modes, and apply Gonze and Lee's formulas.", "caveats": ["This is the small average cell, with straight P–O–P links. The real cubic crystal has a cell 27 times as large, in which most are bent."]}, "notes": ["Our DFT code calculated the response to a field and the vibrations at Γ by perturbation theory in revPBE+D3, for the relaxed crystal."], "values": {"electronic_permittivity": 2.73, "static_permittivity": 7.0, "refractive_index": 1.651, "birefringence": 0, "lowest_optical_vibration_at_Γ_in_cm⁻¹": 90, "highest_vibration_at_Γ_without_the_longitudinal_shift_in_cm⁻¹": 1317, "highest_vibration_at_Γ_with_the_longitudinal_shift_in_cm⁻¹": 1317}, "structure": {"cell": {"a": 7.68}, "sites": [["Si", "4a", 0, 0, 0], ["P", "8c", 0.3793, 0.3793, 0.3793], ["O", "4b", 0.5, 0.5, 0.5], ["O", "24d", 0.0614, 0.6918, 0.391]], "relaxed_in": "revPBE+D3", "starting_structure": "a calculated one from the Materials Project"}, "notes_on_the_results": {"notes": ["Electronic permittivity ε∞, with the ions held: 2.73. Well below the gap and above the vibrations, the mean gives a refractive index of 1.651.", "Born charges in e, as means over directions: Si +4.59, P +3.89, O1 −1.95 (principal values −4.08, −0.88 and −0.88), O2 −1.74 (principal values −3.06, −1.10 and −1.05).", "Static permittivity, with the ions free and the cell held: 7.00. Of the 4.27 that the ions add to the mean, 2.78 comes from the vibration at 421 cm⁻¹ (kinetic energy 53% O and 38% Si) and 0.42 from that at 1161 cm⁻¹ (66% O and 33% P). The lowest vibration that adds 0.1 or more is at 134 cm⁻¹ (92% O), and adds 0.11. The polar vibrations' mean frequency, weighted by what each adds and taken over inverse squares, is 406 cm⁻¹. That leaves out those under 134 cm⁻¹, which together add only 0.07.", "Optical vibrations at Γ, without the longitudinal shift, run from 90 to 1317 cm⁻¹, and number 117. The lowest one's kinetic energy is 84% O, and the highest one's 69% O and 31% P. With the field that a long polar wave brings, the polar vibrations reach 1302 cm⁻¹ at most, so the highest frequency is still the 1317 of one that isn't polar."]}, "run_times": {"this_calculation": ["Our DFT code, revPBE+D3 DFPT Γ-point phonons, permittivity and Born charges with their ground state (40 atoms, 3×3×3 k-mesh, 3×3×3 k-mesh for the density and further k-points of its own for the field's response): 2.0 min on 16 vCPUs (AMD EPYC)."]}}